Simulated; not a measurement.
{"formula": "Zr5Ir2", "space_group": "C2/c", "property": "relaxed structure and formation energy", "method": {"name": "r²SCAN", "program": "dft", "known_error": "On alloys and other crystals with few anions or none in our tests, it missed measured formation enthalpies by 0.05 eV per atom and volumes by 1.5% on average. Its competing phases and elements may have used any of our builds. Put on one zero, their energies agreed within 0.13 meV per atom in nine of ten, but about one magnetic run in fifty ended in another state."}, "notes": ["A learned potential took the relaxation's first steps, and DFT finished it. No distortion of lower symmetry was looked for, except any that an order of spins or orbitals brings, so the crystal may be unstable against one.", "The values with spin–orbit coupling rest on a further run, with no atom moved. All the others leave it out.", "The hull is built from a list of measured and predicted phases of these elements, in the same method. Most of those were relaxed by a learned potential and then loosely by DFT, which in a few left the potential's cell as it was.", "In our tests the cohesive energies of 22 transition metals missed by 0.4 eV per atom on average, and a compound carries its elements' errors in proportion.", "The states at the Fermi level are averaged over about 0.1 eV.", "A label such as Zr1 counts that element's sites, in the structure's order.", "The formation energy is relative to ω-Zr (lower in r²SCAN than its usual form) and fcc Ir.", "Our list of phases has no other structure of this formula, so none was compared."], "values": {"formation_energy_eV_per_atom": -0.573, "energy_above_hull_meV_per_atom": 82, "cohesive_energy_eV_per_atom": 6.67, "band_gap_eV": 0.0, "states_at_fermi_level_per_eV_per_atom": 0.68, "unenhanced_sommerfeld_coefficient_mJ_per_K2_per_mol_of_atoms": 1.6, "density_g_per_cm3": 9.22, "volume_Å3_per_atom": 21.63, "magnetic_order": "none", "formation_energy_with_spin_orbit_eV_per_atom": -0.577, "band_gap_with_spin_orbit_eV": 0.0, "states_at_fermi_level_with_spin_orbit_per_eV_per_atom": 0.67, "dimensions_of_bonding": 3, "is_polar": false, "nearest_neighbours_Å": {"Zr–Ir": 2.65}, "neighbours": {"Zr1": "4 Ir (2 at 2.72 and 2 at 2.73 Å) and 8 Zr at 3.21 to 3.40 Å", "Zr2": "3 Ir (1 at 2.65, 1 at 2.68 and 1 at 3.29 Å, the nearest two 128° apart) and 10 Zr at 3.21 to 3.58 Å", "Zr3": "3 Ir (1 at 2.68, 1 at 2.76 and 1 at 2.92 Å) and 10 Zr at 3.26 to 3.58 Å", "Ir": "8 Zr (7 at 2.65 to 2.92 and 1 at 3.29 Å)"}, "lowest_mixture_of_other_formulas": [{"formula": "Zr2Ir", "space_group": "Pnma", "share_of_atoms": 0.857, "formation_energy_eV_per_atom": -0.765, "structure_is_from": "Alexandria"}, {"formula": "Zr", "share_of_atoms": 0.143}], "energy_above_that_mixture_meV_per_atom": 82}, "structure": {"cell": {"a": 15.271, "b": 6.158, "c": 6.467, "beta": 95.28}, "sites": [["Zr", "4e", 0, 0.0547, 0.25], ["Zr", "8f", 0.0919, 0.3794, 0.9402], ["Zr", "8f", 0.2234, 0.067, 0.2966], ["Ir", "8f", 0.1127, 0.2123, 0.5649]], "relaxed_in": "r²SCAN", "before_relaxation": {"source": "a guess, made by putting other elements into a known structure and scaling its cell", "space_group": "C2/c", "cell": {"a": 15.674, "b": 6.025, "c": 6.474, "beta": 95.67}, "sites": [["Zr", "4e", 0, 0.0728, 0.25], ["Zr", "8f", 0.0951, 0.3958, 0.9246], ["Zr", "8f", 0.2176, 0.0748, 0.3058], ["Ir", "8f", 0.1091, 0.194, 0.5725]]}}, "notes_on_the_results": {"notes": ["No lower state came from starting with parallel spins."]}, "run_times": {"relaxation_and_ground_state": ["The learned potential PET-MAD, first guess at the structure, which DFT may not use (14 atoms): 11 s on 4 vCPUs (AMD EPYC).", "r²SCAN single point, 2 runs (14 atoms): 31 s (120 k-points, light settings) and 39 s (36 k-points, spin-polarised) on 4 vCPUs (Intel Xeon).", "r²SCAN single point, 3 runs (14 atoms): from 16 s (120 k-points, spin-polarised, light settings) to 23 s (288 k-points) on 16 vCPUs (Intel Xeon), summing to 56 s.", "r²SCAN relaxation (14 atoms, 120 k-points, 7 steps): 12 s on 16 vCPUs (AMD EPYC).", "r²SCAN single point with band energies (14 atoms, 162 k-points, bands at 236 k-points): 13 s on 16 vCPUs (AMD EPYC).", "r²SCAN single point with density of states (14 atoms, 75 k-points, 600-point k-mesh for the density of states): 19 s on 16 vCPUs (Intel Xeon).", "r²SCAN+SOC single point with density of states (14 atoms, 75 k-points, 600-point k-mesh for the density of states): 79 s on 16 vCPUs (Intel Xeon).", "Together these used 53 vCPU-minutes."]}}